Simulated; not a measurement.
{"formula": "Tl2ZnBr3Cl", "space_group": "P2_1/m", "property": "spin–orbit splittings at the band edges", "method": {"name": "r²SCAN with spin–orbit coupling", "program": "dft", "known_error": "In our tests on 11 semiconductors with no atom heavier than tellurium, r²SCAN's split-off energies were typically 5% under the measured ones (in Carrier and Wei, arXiv:cond-mat/0403409), while its gaps are usually too narrow, and its spin splittings have had only one test against measurement (Sakano et al., arXiv:1205.3005)."}, "notes": ["The bands, and so the gap, were made self-consistent with spin–orbit coupling, with no atom moved.", "The crystal has an inversion, which with time reversal keeps every level twofold, so no band's spins are split.", "Coordinates of k are in the reciprocal axes of the conventional cell.", "The remaining notes are on the crystal's structure and ground state.", "Without spin–orbit coupling, the gap in r²SCAN+rVV10 of a halide of Tl or Pb is typically about 10% too narrow.", "With spin–orbit coupling a gap in r²SCAN+rVV10 is usually too narrow, so it needn't be nearer the real one than the gap without."], "structure": {"cell": {"a": 6.816, "b": 7.292, "c": 9.29, "beta": 110.4}, "sites": [["Tl", "2e", 0.1965, 0.25, 0.034], ["Tl", "2e", 0.3024, 0.25, 0.5951], ["Zn", "2e", 0.7997, 0.25, 0.2126], ["Br", "2e", 0.5742, 0.25, 0.3595], ["Br", "4f", -0.0337, 0.4924, 0.7151], ["Cl", "2e", 0.6251, 0.25, 0.9559]], "relaxed_in": "r²SCAN+rVV10", "starting_structure": "a calculated one, made by putting other elements into a structure from the Materials Project or the Crystallography Open Database and relaxing it with the learned potential PET-OMat"}, "values": {"r²SCAN_gap_without_the_coupling_eV": 3.7, "r²SCAN_gap_with_the_coupling_eV": 3.32, "valence_top_at": "near k = (0.35, 0, 0.21)", "conduction_bottom_at": "near k = (0.5, 0.25, 0)", "valence_spin_splitting_meV": 0, "valence_spin_splitting_coefficient_α_eV_Å": 0, "conduction_spin_splitting_meV": 0, "conduction_spin_splitting_coefficient_α_eV_Å": 0}, "ground_state": {"method": "r²SCAN+rVV10", "program": "dft", "energy_above_hull_meV_per_atom": 9, "magnetic_order": "none"}, "notes_on_the_results": {"notes": ["Without the coupling, neither edge is a threefold level that lies clear of the other bands, so no split-off energy is given."]}, "run_times": {"this_property": ["r²SCAN single point (14 atoms, 24 k-points): 13 s on 4 vCPUs (Intel Xeon).", "r²SCAN single point (14 atoms, 96 k-points): 8 s on 16 vCPUs (Intel Xeon).", "r²SCAN single point with band energies, 3 runs (14 atoms, 24 k-points): from 7 s (bands at 37 k-points) to 19 s (bands at 77 k-points) on 16 vCPUs (Intel Xeon), summing to 37 s.", "r²SCAN+SOC single point with band energies (14 atoms, 24 k-points, with a search for the band edges over many further k-points): 27 s on 16 vCPUs (Intel Xeon).", "Together these used 20 vCPU-minutes."]}}